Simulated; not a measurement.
{"material": "amorphous Hf₅₁Sr₃₄La₁₅ oxide", "nominal_atomic_percent": {"Hf": 19.73, "La": 5.8, "O": 61.32, "Sr": 13.15}, "how_its_cells_were_made": "The learned potential PET-MAD-S 1.6 cooled 6 melts of about 102 atoms (starting temperature 4500 K) at 98 to 300 K/ps, with its pressure corrected to DFT's, to 45% of their starting temperature, and then to 300 K in a few ps. VASP, in r²SCAN+rVV10 without spin, then relaxed each glass's atoms and volume at 0 K. Springs kept the hot anions from pairing. So fast a quench leaves more disorder than a real glass has, and the composition may really crystallise or unmix.", "cell": "Number 3 of 6. One cell's values scatter about the glass's.", "atoms_in_the_cell": {"Hf": 20, "La": 6, "O": 63, "Sr": 14}, "structure": {"method": "A learned potential's quench, last relaxed in r²SCAN+rVV10 by our DFT code.", "cubic_cell_side_angstrom": 11.595, "positions_angstrom": {"Hf": [[3.74, 4.42, 4.54], [7.03, 4.36, 0.03], [0.94, 3.92, 9.41], [6.77, 1.18, 11.4], [7.06, 6.59, 6.51], [4.55, 0.08, 9.12], [4.09, 0.54, 5.78], [2.93, 5.59, 7.48], [4.61, 8.71, 6.66], [11.52, 4.73, 6.35], [2.77, 10.41, 3.37], [7.13, 0.52, 6.48], [5.47, 6.64, 10.04], [0.01, 8.32, 1.68], [9.65, 7.4, 4.77], [10.89, 9.81, 10.59], [0.2, 5.34, 0.43], [7.19, 3.44, 5.21], [9.89, 1.58, 4.89], [9.51, 10.18, 5.98]], "La": [[10.28, 2.14, 11.57], [5.06, 1.83, 2.81], [5.3, 9.63, 0.38], [1.32, 2.08, 3.33], [8.53, 7.65, 0.46], [10.53, 7.42, 8.28]], "O": [[2.54, 3.6, 8.19], [0.28, 9.29, 8.84], [2.43, 0.44, 2.17], [8.67, 3.02, 4.01], [5.86, 7.69, 5.33], [8.57, 0.77, 0.54], [9.36, 8.71, 9.85], [10.06, 7.41, 2.78], [3.52, 10.8, 10.57], [3.78, 6.14, 3.58], [1.3, 2.42, 10.64], [6.94, 8.55, 1.89], [1.81, 5.19, 10.96], [7.1, 5.31, 9.85], [4.1, 7.79, 10.97], [11.41, 3.7, 1.56], [1.05, 9.24, 3.15], [11.31, 3.26, 7.92], [1.95, 4.94, 5.62], [5.9, 7.34, 7.99], [10.65, 1.09, 3.15], [4.08, 5.51, 9.13], [3.04, 0.15, 7.57], [8.82, 9.21, 4.36], [3.19, 3.39, 2.67], [5.98, 2.83, 0.85], [8.51, 7.96, 6.81], [7.97, 2.8, 10.62], [11.17, 6.01, 4.8], [11.03, 0.15, 10.63], [8.09, 6.05, 4.68], [6.14, 1.69, 5.04], [4.48, 5.05, 6.34], [10.06, 9.5, 0.92], [3.48, 2.39, 5.27], [10.92, 8.61, 6.03], [5.3, 5.45, 0.25], [3.29, 9.39, 5.23], [10.88, 0.06, 6.01], [10.76, 4.38, 10.46], [6.35, 11.23, 10.13], [8.36, 2.19, 6.54], [5.74, 4.09, 3.96], [1.03, 6.54, 1.93], [7.07, 4.57, 6.88], [0.96, 9.29, 0.06], [6.7, 8.11, 10.71], [5.49, 1.16, 7.51], [0.85, 5.75, 8.0], [11.4, 2.97, 5.19], [9.83, 5.53, 7.06], [8.4, 10.91, 7.44], [4.85, 1.86, 10.15], [4.67, 9.69, 8.4], [8.41, 0.06, 4.84], [4.5, 11.46, 3.91], [5.74, 10.55, 6.11], [10.86, 7.04, 0.01], [6.05, 0.14, 1.41], [2.93, 7.63, 7.22], [8.13, 5.32, 1.32], [3.92, 9.15, 2.29], [2.08, 0.19, 4.95]], "Sr": [[9.86, 4.79, 3.04], [1.34, 1.77, 6.92], [3.31, 6.75, 1.3], [7.25, 9.35, 8.79], [1.77, 7.2, 4.45], [8.89, 3.8, 8.49], [2.55, 8.76, 9.59], [5.18, 3.47, 8.22], [8.92, 10.97, 2.4], [6.17, 9.71, 3.85], [3.59, 3.49, 11.5], [1.27, 10.06, 6.56], [6.23, 6.36, 3.03], [1.72, 0.2, 11.53]]}}, "density": {"method": "The volume that VASP's r²SCAN+rVV10 gave after the learned potential's quench.", "known_error": "It was 4% from the measured density (root mean square) in 45 oxide glasses and dense films.", "g_per_cm3": 7.07}, "thermal_conductivity": {"method": "Calculated by the harmonic theory of Allen and Feldman, in r²SCAN+rVV10 without spin, by our plane-wave PAW DFT code. That relaxed the cell's atoms again at its volume, to 0.003 eV/Å, and found its force constants by perturbation theory, at 500 eV and Γ. They were interpolated to 4×4×4 wavevectors, with the long-ranged forces of the Born charges. A mode's diffusivity sums its couplings to the others by the heat flux, and we gave that sum's delta function a Gaussian's standard deviation of 0.91 meV, which is four spacings of the lower half of the modes. The modes have Bose–Einstein statistics, and the structure is frozen at every temperature. Anharmonicity, the long free paths of sound waves, any electrons' heat and a film's interfaces are left out.", "known_error": "It usually reads low, and it failed its check on films. For about 55 bulk oxide glasses at room temperature, it gave a median 0.8 of the measured value, and 0.65 to 1.1 for eight in ten. About a quarter of those were measured as diffusivities, which we multiplied by our own heat capacities. For 19 oxide and nitride films the median was 0.8 too, but that range was 0.5 to 1.6, and it predicted the changes between one laboratory's films no better than assuming none. In–Zn and In–Ga–Zn oxides read 0.45 to 0.75, and no oxide of Hf or Zr could be checked. Other temperatures are nearly unchecked, and the cold values can be much lower still, as Si₃N₄'s was at 100 K.", "cautions": ["Some of these results are doubtful; see the notes after them."], "at_300_k_w_per_m_k": 0.686, "along_x_y_and_z_at_300_k_w_per_m_k": [0.652, 0.753, 0.652], "by_temperature_w_per_m_k": {"100 K": 0.385, "150 K": 0.505, "200 K": 0.589, "250 K": 0.646, "300 K": 0.686, "400 K": 0.733, "500 K": 0.758, "600 K": 0.773}, "notes_on_the_results": {"cautions": ["In this cell, some interpolated modes away from Γ are imaginary, and are left out."]}}, "dielectric_response": {"method": "Perturbation theory in r²SCAN+rVV10 by our DFT code, on a shifted 2×2×2 mesh, with the ions' part from the harmonic modes at Γ. One soft mode can dominate that part in a cell.", "known_error": "These weren't themselves checked against measurements. In 356 oxide cells both constants were a median 2% above those of a method in VASP, whose static constant erred by about 25% against measured oxides. That one was 1.6 to 1.8 times too high for five of nine films with much La or Zr, and only 0.4 to 0.6 of the four highest measured constants, those of Nb₂O₅, SrTa₂O₆, LaLuO₃ and a bismuth borate.", "electronic_dielectric_constant": 3.79, "static_dielectric_constant": 21.8, "mean_born_charges_e": {"Hf": 4.57, "La": 4.04, "O": -2.41, "Sr": 2.56}}, "notes_on_the_results": {"remarks": ["1 of the 6 melts showed Bragg peaks at first, and ended amorphous only when cooled again, faster."]}, "run_times": ["r²SCAN+rVV10 relaxation, perturbation theory with a field and Allen–Feldman sums in our DFT code (103 atoms): 1,043 s on 16 vCPUs (AMD EPYC)."]}